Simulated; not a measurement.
{"formula": "Na3SmDy2Se6", "space_group": "C2/m", "property": "effective masses", "method": {"name": "r²SCAN+rVV10 without spin–orbit coupling or phonons, as the bare bands' conductivity masses, averaged over each edge's carriers at 300 K", "program": "Our DFT code and BoltzTraP2 26.3.1", "known_error": "We have no test with 4f electrons in the core, and in our tests against HSE06 with spin–orbit coupling, r²SCAN's mean masses were 8% off for the electrons of 12 semiconductors and 13% off for the holes of nine, which were mostly too light."}, "notes": ["A carrier's mass is the harmonic mean over directions.", "The distance to the next band is the least at one k-point, among the states within 0.1 eV of the edge.", "Real 4f levels, which are left out, can lie within the gap, and then take the place of a band edge.", "Coordinates of k are in the reciprocal axes of the conventional cell.", "The remaining notes are on the crystal's structure and ground state.", "Sm and Dy are calculated as trivalent, with their 4f electrons held in the core, so those moments and levels are left out. Their PAW files are pslibrary's, regenerated with an added f projector that was set by agreement with VASP.", "Sm's empty 4f level may really lie below the conduction band, and narrow the gap.", "The gap in r²SCAN+rVV10 is usually too narrow, unless a real 4f level lies inside it."], "structure": {"cell": {"a": 7.157, "b": 12.392, "c": 7.27, "beta": 109.16}, "sites": [["Na", "2a", 0, 0, 0], ["Na", "4g", 0, 0.3343, 0], ["Sm", "2d", 0, 0.5, 0.5], ["Dy", "4h", 0, 0.1668, 0.5], ["Se", "4i", 0.2397, 0, 0.7345], ["Se", "8j", 0.2474, 0.3308, 0.7342]], "relaxed_in": "r²SCAN+rVV10", "starting_structure": "a calculated one from the Alexandria database"}, "values": {"electron_mass_mₑ": 0.49, "electron_masses_by_direction_mₑ": {"along b": 0.44, "along a": 0.44, "normal to the ab plane": 0.65}, "electron_density_of_states_mass_mₑ": 1.3, "effective_density_of_conduction_states_at_300_K_per_cm3": 3.6e+19, "conduction_bottom_at": "zone-boundary point k = (0, 1, 0)", "distance_to_the_next_conduction_band_eV": 0.49, "hole_mass_mₑ": 0.82, "hole_masses_by_direction_mₑ": {"along a": 0.62, "along b": 0.62, "normal to the ab plane": 2.2}, "hole_density_of_states_mass_mₑ": 1.5, "effective_density_of_valence_states_at_300_K_per_cm3": 4.7e+19, "valence_top_at": "Γ", "distance_to_the_next_valence_band_eV": 0.0}, "ground_state": {"method": "r²SCAN+rVV10", "program": "our DFT code", "energy_above_hull_meV_per_atom": 1, "magnetic_order_without_4f_moments": "none"}, "notes_on_the_results": {"notes": ["Two bands meet at the valence top, to within 5 meV."]}, "run_times": {"this_property": ["Our DFT code, r²SCAN+rVV10 single point with band energies, 6 runs (12 atoms, 32 k-points): from 11 s (bands at 105 k-points) to 32 s (bands at 320 k-points) on 16 vCPUs (Intel Xeon), summing to 2.0 min.", "BoltzTraP2, band interpolation and Boltzmann transport (12 atoms, 5 bands, 676 irreducible k-points): 28 s on 4 vCPUs (AMD EPYC).", "Together these used 34 vCPU-minutes."]}}